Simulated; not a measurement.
{"material": "TaMoN on Ge(111)", "family": "metallic compounds on silicon and germanium", "design": {"semiconductor": "Ge", "face": "(111)", "contact": "TaMoN"}, "name": "TaMoN on Ge(111)", "semiconductor": "Ge", "semiconductor_face": "(111)", "contact": "TaMoN", "contact_structure": "relaxed from COD 1525430", "contact_space_group": "P4/nmm", "spin": "none, so any magnetic order is left out", "terminating_element": null, "segregated_element": null, "method": "Periodic cells of alternating semiconductor and contact, each with two interfaces and its own orientation of the contact, which takes the strain. The learned potential PET-MAD chose each cell's endings and arrangement. Our DFT code then relaxed all but the semiconductor's middle in r²SCAN (PAW, 480 eV). A barrier joins r²SCAN's Fermi level to the bulk's HSE06 band edges through the electrostatic potential in that middle, with spin–orbit coupling in the valence edge. It and the interface energy are means of the cell's two interfaces. The interface energy is against the bulk semiconductor and the strained contact, whose strain energy is the learned potential's, at the chemical potentials given, which are in the middle of any range that is left free, and against the pure element for any added atoms. That with no reservoir has each cell at the potentials that favour it least, of those that the two crystals allow. A relaxation has settled once its forces are under 0.12 eV/Å and the next step promises under 0.03 eV, or once they are under 0.35 eV/Å and two steps have gained under 0.03 eV.", "check_against_measurements": {"summary": "This method failed its comparison with measurements on such contacts. Against published barriers of 12 compound contacts on Si and Ge, half of them sputtered nitrides and most with one reading, it was 0.30 eV off (root mean square). The difference between two contacts was 0.36 eV off, which is worse than the 0.26 eV of predicting none, and had the right sign in only 7 of 18 pairs that differ by 0.2 eV or more. Three of the nitrides, including the worst miss, had an amorphous layer at the interface, which the calculation lacks, but it fails without them too. SiGe and interface energies are unchecked. So these values are this method's, and aren't known to be a real contact's.", "properties": {}}, "known_limit": "In the comparison with measurements, six of the seven contacts on Ge whose electron barriers were calculated under 0.35 eV measure 0.49 to 0.60 eV. So a low calculated electron barrier on Ge, or a high one for holes, is probably not a real contact's.", "notes": ["with one cell, the barrier is that of the arrangement found, and another search could give a different one", "every interface is clean and at 0 K; the search lets the outer 3 to 4 Å of each crystal mix, which for a reactive metal can take up most or all of the contact, as that may be only 11 Å thick", "the search is short and can miss the lowest arrangement, and the barriers have no image lowering or band bending", "the k-mesh is shifted to leave out the zone's centre, so states at a band's very edge aren't sampled; a negative barrier means that the Fermi level lies in the band, and its size is rough", "VASP supplied the band edges' small steps from the k-mesh to the true extrema, and the spin–orbit shift"], "caution": "Some of these results are doubtful; see the notes after them.", "electron_barrier_eV": 0.7, "hole_barrier_eV": -0.05, "hse06_band_gap_eV": 0.65, "interface_energy_J_per_m2": 0.71, "interface_energy_with_no_reservoir_J_per_m2": 2.36, "values_are": "means over the cells", "cells_without_a_result": 0, "barrier_standard_error_eV": 0.14, "barrier_standard_error_is": "from the 0.14 eV by which such a contact's cells usually scatter", "chemical_potentials_against_the_elements_eV": {"Ge": 0.0, "Ta": -0.89, "Mo": -0.89, "N": -0.89}, "cells": [{"contact_face": "(001)", "contact_strains_percent": [3.8, -5.4], "area_angstrom2": 111.6, "formula": "Ge122Mo48N72Ta70", "electron_barrier_eV": 0.7, "hole_barrier_eV": -0.05, "interface_energy_J_per_m2": 0.71, "k_mesh": [4, 2, 1], "largest_force_eV_per_angstrom": 0.113, "relaxation_settled": true, "thickest_mixed_layer_angstrom": 0.0, "contact_atoms": 190, "contact_atoms_over_3.6_angstrom_from_the_semiconductors": 144, "structure_from_the_learned_potential": {"lattice_angstrom": [[0.0, 6.951, 0.0], [-16.053, 0.0, 0.0], [-2.577, -2.703, 45.943]], "species": ["Ta", "Ta", "Ta", "Ta", "Ta", "Ta", "Ta", "Ta", "Ta", "Ta", "Ta", "Ta", "N", "N", "N", "N", "N", "N", "N", "N", "N", "N", "N", "N", "N", "N", "N", "N", "N", "N", "N", "N", "N", "N", "N", "N", "Ta", "Ta", "Ta", "Ta", "Ta", "Ta", "Ta", "Ta", "Ta", "Ta", "Ta", "Ta", "Ge", "Ge", "Ge", "Ge", "Ge", "Ge", "Ge", "Ge", "Ge", "Ge", "Ge", "Ge", "Ge", "Ge", "Ge", "Ge", "Ge", "Ge", "Ge", "Ge", "Ge", "Ge", "Ge", "Ge", "Ge", "Ge", "Ge", "Ge", "Ge", "Ge", "Ge", "Ge", "Ge", "Ge", "Ge", "Ge", "Ge", "Ge", "Ge", "Ge", "Ge", "Ge", "Ge", "Ge", "Ge", "Ge", "Ge", "Ge", "Ge", "Ge", "Ge", "Ge", "Ge", "Ge", "Ge", "Ge", "Ge", "Ge", "Ge", "Ge", "Ge", "Ge", "Ge", "Ge", "Ge", "Ge", "Ge", "Ge", "Ge", "Ge", "Ge", "Ge", "Ge", "Ge", "Ge", "Ge", "Ge", "Ge", "Ge", "Ge", "Ge", "Ge", "Ge", "Ge", "Ge", "Ge", "Ge", "Ge", "Ge", "Ge", "Ge", "Ge", "Ge", "Ge", "Ge", "Ge", "Ge", "Ge", "Ge", "Ge", "Ge", "Ge", "Ge", "Ge", "Ge", "Ge", "Ge", "Ge", "Ge", "Ge", "Ge", "Ge", "Ge", "Ge", "Ge", "Ge", "Ge", "Ge", "Ge", "Ge", "Ge", "Ge", "Ta", "Ta", "Ta", "Ta", "Ta", "Ta", "Ta", "Ta", "Ta", "N", "Ta", "N", "N", "N", "N", "N", "N", "N", "N", "N", "N", "N", "N", "N", "N", "N", "N", "N", "N", "N", "N", "N", "N", "N", "Ta", "Ta", "Ta", "Ta", "Ta", "Ta", "Ta", "Ta", "Ta", "Ta", "Ta", "Ta", "Mo", "Mo", "Mo", "Mo", "Mo", "Mo", "Mo", "Mo", "Mo", "Mo", "Mo", "Mo", "Mo", "Mo", "Mo", "Mo", "Mo", "Mo", "Mo", "Mo", "Mo", "Mo", "Mo", "Mo", "Ta", "Ta", "Ta", "Ta", "Ta", "Ta", "Ta", "Ta", "Ta", "Ta", "Ta", "Ta", "N", "N", "N", "N", "N", "N", "N", "N", "N", "N", "N", "N", "N", "N", "N", "N", "N", "N", "N", "N", "N", "N", "N", "N", "Ta", "Ta", "Ta", "Ta", "Ta", "Ta", "Ta", "Ta", "Ta", "Ta", "Ta", "Ta", "Mo", "Mo", "Mo", "Mo", "Mo", "Mo", "Mo", "Mo", "Mo", "Mo", "Mo", "Mo", "Mo", "Mo", "Mo", "Mo", "Mo", "Mo", "Mo", "Mo", "Mo", "Mo", "Mo", "Mo"], "cartesian_positions_angstrom": [[-7.167, 1.762, -15.807], [-1.807, 4.112, -15.792], [-3.131, 0.014, -15.786], [-5.798, 5.818, -15.782], [-12.521, 6.423, -15.775], [-13.85, 2.35, -15.766], [-9.863, 0.632, -15.772], [-11.181, 3.526, -15.766], [-4.473, 2.918, -15.756], [-8.506, 4.657, -15.749], [-0.461, 1.194, -15.731], [-15.19, 5.271, -15.713], [-7.837, 6.683, -15.506], [-6.485, 3.788, -15.49], [-1.123, 6.13, -15.495], [-3.814, 4.941, -15.497], [-14.526, 0.332, -15.476], [-11.85, 1.501, -15.473], [-9.174, 2.65, -15.461], [-5.147, 0.896, -15.456], [-10.499, 5.547, -15.448], [-2.471, 2.062, -15.433], [-15.852, 3.234, -15.418], [-13.195, 4.393, -15.424], [-1.824, 4.155, -13.678], [-3.11, -0.036, -13.668], [-12.518, 6.452, -13.654], [-7.17, 1.739, -13.65], [-13.817, 2.323, -13.633], [-11.202, 3.546, -13.634], [-9.908, 0.674, -13.618], [-5.775, 5.812, -13.62], [-4.459, 2.907, -13.545], [-0.477, 1.203, -13.528], [-8.477, 4.647, -13.519], [-15.19, 5.296, -13.505], [-7.856, 6.683, -13.291], [-6.445, 3.764, -13.227], [-2.492, 2.046, -13.164], [-15.879, 3.25, -13.14], [-5.189, 0.87, -13.09], [-13.154, 4.428, -13.079], [-11.859, 1.545, -13.029], [-10.523, 5.556, -13.028], [-9.127, 2.63, -13.016], [-3.766, 4.95, -12.956], [-14.481, 0.372, -12.932], [-1.177, 6.118, -12.931], [-1.766, 3.799, -11.239], [-3.379, 0.208, -11.21], [-12.444, 6.548, -11.167], [-14.102, 2.818, -11.118], [-10.759, 3.494, -11.118], [-9.334, 0.36, -11.129], [-7.024, 2.551, -10.962], [-6.656, 6.859, -10.909], [-5.472, 4.651, -10.862], [-15.966, 6.924, -10.798], [-1.987, 3.52, -8.75], [-3.909, 0.043, -8.732], [-8.043, 0.006, -8.718], [-12.105, 6.856, -8.694], [-10.166, 3.452, -8.689], [-14.081, 3.38, -8.669], [-6.063, 3.498, -8.666], [-16.038, 6.941, -8.429], [-10.1, 1.134, -7.836], [-8.115, 4.632, -7.841], [-3.98, 4.672, -7.813], [-5.973, 1.142, -7.808], [-0.005, 4.577, -7.78], [-1.999, 1.231, -7.775], [-12.115, 4.583, -7.776], [-14.006, 1.126, -7.743], [-6.02, 1.158, -5.325], [-8.027, 4.634, -5.325], [-2.007, 1.158, -5.325], [-4.013, 4.634, -5.325], [-14.047, 1.158, -5.325], [0.0, 4.634, -5.325], [-10.033, 1.158, -5.325], [-12.04, 4.634, -5.325], [-4.013, 2.317, -4.506], [-6.02, 5.793, -4.506], [0.0, 2.317, -4.506], [-2.007, 5.793, -4.506], [-12.04, 2.317, -4.506], [-14.047, 5.793, -4.506], [-8.027, 2.317, -4.506], [-10.033, 5.793, -4.506], [-4.013, 2.317, -2.048], [-6.02, 5.793, -2.048], [0.0, 2.317, -2.048], [-2.007, 5.793, -2.048], [-12.04, 2.317, -2.048], [-14.047, 5.793, -2.048], [-8.027, 2.317, -2.048], [-10.033, 5.793, -2.048], [-2.007, 3.476, -1.229], [-4.013, 6.951, -1.229], [-14.047, 3.476, -1.229], [0.0, 6.951, -1.229], [-10.033, 3.476, -1.229], [-12.04, 6.951, -1.229], [-6.02, 3.476, -1.229], [-8.027, 6.951, -1.229], [-2.007, 3.476, 1.229], [-4.013, 6.951, 1.229], [-14.047, 3.476, 1.229], [0.0, 6.951, 1.229], [-10.033, 3.476, 1.229], [-12.04, 6.951, 1.229], [-6.02, 3.476, 1.229], [-8.027, 6.951, 1.229], [0.0, 4.634, 2.048], [-2.007, 1.158, 2.048], [-12.04, 4.634, 2.048], [-14.047, 1.158, 2.048], [-8.027, 4.634, 2.048], [-10.033, 1.158, 2.048], [-4.013, 4.634, 2.048], [-6.02, 1.158, 2.048], [0.0, 4.634, 4.506], [-2.007, 1.158, 4.506], [-12.04, 4.634, 4.506], [-14.047, 1.158, 4.506], [-8.027, 4.634, 4.506], [-10.033, 1.158, 4.506], [-4.013, 4.634, 4.506], [-6.02, 1.158, 4.506], [-14.047, 5.793, 5.325], [0.0, 2.317, 5.325], [-10.033, 5.793, 5.325], [-12.04, 2.317, 5.325], [-6.02, 5.793, 5.325], [-8.027, 2.317, 5.325], [-2.007, 5.793, 5.325], [-4.013, 2.317, 5.325], [-12.043, 2.292, 7.743], [-14.085, 5.786, 7.766], [-2.02, 5.841, 7.766], [-0.013, 2.315, 7.774], [-4.044, 2.36, 7.794], [-9.985, 5.782, 7.802], [-7.992, 2.266, 7.85], [-6.048, 5.801, 7.85], [-12.044, 6.911, 8.5], [-2.017, 3.524, 8.542], [-10.036, 3.43, 8.546], [-14.04, 3.457, 8.551], [-4.023, 0.045, 8.604], [-0.023, 0.012, 8.657], [-6.022, 3.498, 8.76], [-8.027, 6.925, 8.858], [-12.112, 6.84, 10.902], [-1.968, 3.615, 10.966], [-10.142, 3.381, 10.974], [-14.0, 3.397, 10.978], [-3.925, 0.084, 11.056], [-16.065, 0.02, 11.136], [-5.956, 3.555, 11.306], [-8.094, 6.866, 11.564], [-15.952, 4.582, 11.854], [-13.99, 1.091, 11.875], [-12.07, 4.616, 11.916], [-1.978, 1.389, 11.943], [-10.31, 1.098, 11.995], [-3.835, 4.812, 12.055], [-5.862, 1.168, 12.109], [-8.233, 4.353, 12.107], [-9.628, 6.048, 14.196], [-15.389, 4.093, 14.414], [-1.808, 2.312, 14.516], [-14.044, 1.001, 14.541], [-4.548, 1.476, 14.59], [-10.953, 1.818, 14.57], [-12.225, 4.834, 14.591], [-7.043, 0.205, 14.67], [-3.301, 5.507, 14.658], [-15.751, 1.928, 14.632], [-8.252, 3.287, 14.695], [-12.98, 2.763, 14.689], [-14.261, 5.746, 14.688], [-11.649, 6.84, 14.718], [-1.15, 4.508, 14.746], [-10.314, 3.985, 14.757], [-2.533, 0.444, 14.766], [-5.109, 6.318, 14.804], [-3.594, 3.317, 14.806], [-9.0, 1.092, 14.832], [-6.437, 2.331, 14.868], [-7.75, 5.224, 14.895], [-9.719, 6.019, 16.692], [-13.728, 0.793, 16.678], [-15.077, 3.713, 16.688], [-4.405, 1.367, 16.734], [-11.056, 1.966, 16.718], [-1.698, 2.503, 16.722], [-3.056, 5.403, 16.748], [-7.049, 0.252, 16.773], [-12.406, 4.854, 16.73], [-0.375, 6.608, 16.772], [-8.399, 3.127, 16.787], [-5.71, 4.287, 16.862], [-14.454, 5.751, 16.93], [-1.025, 4.59, 16.963], [-13.082, 2.82, 16.953], [-15.76, 1.677, 16.969], [-3.726, 3.39, 17.003], [-2.352, 0.468, 16.999], [-6.376, 2.324, 17.03], [-5.073, 6.265, 17.03], [-11.708, 6.869, 16.992], [-10.393, 4.01, 17.025], [-7.703, 5.165, 17.064], [-9.063, 1.078, 17.069], [-13.754, 0.808, 18.872], [-12.422, 4.863, 18.886], [-11.084, 1.964, 18.9], [-0.366, 6.594, 18.935], [-15.093, 3.714, 18.883], [-4.384, 1.384, 18.926], [-3.044, 5.43, 18.916], [-1.706, 2.535, 18.896], [-7.059, 0.228, 18.944], [-5.716, 4.276, 19.008], [-9.742, 6.019, 18.927], [-8.404, 3.128, 18.944], [-11.753, 6.888, 20.427], [-10.417, 3.99, 20.438], [-9.074, 1.095, 20.448], [-14.417, 5.73, 20.423], [-13.088, 2.833, 20.419], [-2.375, 0.514, 20.441], [-1.038, 4.561, 20.434], [-15.753, 1.678, 20.427], [-5.048, 6.313, 20.462], [-3.704, 3.402, 20.452], [-7.736, 5.153, 20.465], [-6.392, 2.243, 20.466], [-13.749, 0.808, 22.286], [-12.414, 4.862, 22.288], [-11.077, 1.964, 22.292], [-0.369, 6.601, 22.292], [-15.086, 3.704, 22.287], [-4.38, 1.385, 22.308], [-3.042, 5.441, 22.303], [-1.706, 2.546, 22.297], [-7.061, 0.229, 22.312], [-5.72, 4.283, 22.314], [-9.738, 6.02, 22.295], [-8.401, 3.124, 22.307], [-11.743, 6.888, 22.624], [-10.408, 3.992, 22.63], [-9.069, 1.096, 22.637], [-14.417, 5.731, 22.62], [-13.08, 2.834, 22.618], [-2.372, 0.517, 22.633], [-1.036, 4.573, 22.628], [-15.754, 1.676, 22.622], [-5.05, 6.309, 22.646], [-3.713, 3.414, 22.641], [-7.728, 5.15, 22.647], [-6.39, 2.256, 22.648], [-13.75, 0.809, 24.564], [-12.413, 4.863, 24.564], [-11.077, 1.967, 24.567], [-0.369, 6.602, 24.567], [-15.086, 3.706, 24.564], [-4.382, 1.389, 24.576], [-3.042, 5.442, 24.575], [-1.706, 2.548, 24.572], [-7.061, 0.229, 24.578], [-5.721, 4.284, 24.576], [-9.739, 6.021, 24.57], [-8.4, 3.124, 24.574], [-11.746, 6.891, 24.896], [-10.408, 3.996, 24.898], [-9.071, 1.097, 24.902], [-14.418, 5.734, 24.895], [-13.083, 2.837, 24.895], [-2.374, 0.52, 24.902], [-1.036, 4.576, 24.9], [-15.754, 1.679, 24.896], [-5.05, 6.313, 24.907], [-3.713, 3.416, 24.905], [-7.731, 5.153, 24.906], [-6.39, 2.257, 24.908], [-13.756, 0.811, 26.764], [-12.418, 4.861, 26.763], [-11.082, 1.965, 26.763], [-0.376, 6.608, 26.769], [-15.091, 3.703, 26.765], [-4.381, 1.381, 26.772], [-3.045, 5.447, 26.77], [-1.708, 2.544, 26.769], [-7.062, 0.223, 26.768], [-5.724, 4.288, 26.769], [-9.742, 6.019, 26.766], [-8.405, 3.122, 26.766], [-11.754, 6.891, 28.277], [-10.415, 3.985, 28.276], [-9.071, 1.093, 28.278], [-14.425, 5.735, 28.271], [-13.087, 2.834, 28.286], [-2.375, 0.521, 28.307], [-1.046, 4.573, 28.277], [-15.764, 1.682, 28.3], [-5.05, 6.307, 28.297], [-3.708, 3.417, 28.268], [-7.729, 5.147, 28.282], [-6.393, 2.249, 28.263]]}, "structure_relaxed_in_r2scan": {"lattice_angstrom": [[0.0, 6.951, 0.0], [-16.053, 0.0, 0.0], [-2.364, -2.99, 45.919]], "species": ["Ta", "Ta", "Ta", "Ta", "Ta", "Ta", "Ta", "Ta", "Ta", "Ta", "Ta", "Ta", "N", "N", "N", "N", "N", "N", "N", "N", "N", "N", "N", "N", "N", "N", "N", "N", "N", "N", "N", "N", "N", "N", "N", "N", "Ta", "Ta", "Ta", "Ta", "Ta", "Ta", "Ta", "Ta", "Ta", "Ta", "Ta", "Ta", "Ge", "Ge", "Ge", "Ge", "Ge", "Ge", "Ge", "Ge", "Ge", "Ge", "Ge", "Ge", "Ge", "Ge", "Ge", "Ge", "Ge", "Ge", "Ge", "Ge", "Ge", "Ge", "Ge", "Ge", "Ge", "Ge", "Ge", "Ge", "Ge", "Ge", "Ge", "Ge", "Ge", "Ge", "Ge", "Ge", "Ge", "Ge", "Ge", "Ge", "Ge", "Ge", "Ge", "Ge", "Ge", "Ge", "Ge", "Ge", "Ge", "Ge", "Ge", "Ge", "Ge", "Ge", "Ge", "Ge", "Ge", "Ge", "Ge", "Ge", "Ge", "Ge", "Ge", "Ge", "Ge", "Ge", "Ge", "Ge", "Ge", "Ge", "Ge", "Ge", "Ge", "Ge", "Ge", "Ge", "Ge", "Ge", "Ge", "Ge", "Ge", "Ge", "Ge", "Ge", "Ge", "Ge", "Ge", "Ge", "Ge", "Ge", "Ge", "Ge", "Ge", "Ge", "Ge", "Ge", "Ge", "Ge", "Ge", "Ge", "Ge", "Ge", "Ge", "Ge", "Ge", "Ge", "Ge", "Ge", "Ge", "Ge", "Ge", "Ge", "Ge", "Ge", "Ge", "Ge", "Ge", "Ge", "Ge", "Ge", "Ge", "Ge", "Ta", "Ta", "Ta", "Ta", "Ta", "Ta", "Ta", "Ta", "Ta", "N", "Ta", "N", "N", "N", "N", "N", "N", "N", "N", "N", "N", "N", "N", "N", "N", "N", "N", "N", "N", "N", "N", "N", "N", "N", "Ta", "Ta", "Ta", "Ta", "Ta", "Ta", "Ta", "Ta", "Ta", "Ta", "Ta", "Ta", "Mo", "Mo", "Mo", "Mo", "Mo", "Mo", "Mo", "Mo", "Mo", "Mo", "Mo", "Mo", "Mo", "Mo", "Mo", "Mo", "Mo", "Mo", "Mo", "Mo", "Mo", "Mo", "Mo", "Mo", "Ta", "Ta", "Ta", "Ta", "Ta", "Ta", "Ta", "Ta", "Ta", "Ta", "Ta", "Ta", "N", "N", "N", "N", "N", "N", "N", "N", "N", "N", "N", "N", "N", "N", "N", "N", "N", "N", "N", "N", "N", "N", "N", "N", "Ta", "Ta", "Ta", "Ta", "Ta", "Ta", "Ta", "Ta", "Ta", "Ta", "Ta", "Ta", "Mo", "Mo", "Mo", "Mo", "Mo", "Mo", "Mo", "Mo", "Mo", "Mo", "Mo", "Mo", "Mo", "Mo", "Mo", "Mo", "Mo", "Mo", "Mo", "Mo", "Mo", "Mo", "Mo", "Mo"], "cartesian_positions_angstrom": [[-7.331, 2.019, -15.832], [-1.99, 4.378, -15.811], [-3.315, 0.276, -15.819], [-5.966, 6.081, -15.824], [-12.718, 6.725, -15.822], [-14.028, 2.621, -15.807], [-10.06, 0.907, -15.827], [-11.377, 3.805, -15.784], [-4.655, 3.196, -15.791], [-8.666, 4.95, -15.8], [-0.643, 1.453, -15.764], [-15.375, 5.544, -15.763], [-8.02, 6.965, -15.509], [-6.671, 4.056, -15.495], [-1.31, 6.392, -15.475], [-3.99, 5.206, -15.493], [-14.712, 0.61, -15.481], [-12.028, 1.79, -15.492], [-9.348, 2.922, -15.521], [-5.332, 1.168, -15.465], [-10.679, 5.82, -15.445], [-2.652, 2.324, -15.454], [-16.036, 3.499, -15.435], [-13.369, 4.677, -15.445], [-1.986, 4.378, -13.671], [-3.325, 0.257, -13.686], [-12.716, 6.766, -13.692], [-7.354, 1.991, -13.628], [-14.019, 2.618, -13.668], [-11.363, 3.834, -13.548], [-10.081, 0.951, -13.636], [-5.96, 6.064, -13.67], [-4.648, 3.163, -13.553], [-0.658, 1.473, -13.515], [-8.664, 4.922, -13.507], [-15.355, 5.527, -13.517], [-8.019, 6.929, -13.271], [-6.594, 4.031, -13.188], [-2.685, 2.3, -13.192], [-16.044, 3.502, -13.153], [-5.359, 1.091, -13.133], [-13.339, 4.705, -13.172], [-12.076, 1.805, -12.988], [-10.734, 5.92, -13.182], [-9.314, 2.931, -13.329], [-3.918, 5.208, -12.992], [-14.632, 0.633, -12.964], [-1.39, 6.37, -12.974], [-1.924, 3.996, -11.207], [-3.508, 0.419, -11.208], [-12.525, 6.618, -11.2], [-14.123, 2.997, -11.199], [-10.161, 2.438, -10.902], [-9.381, 0.022, -10.896], [-7.178, 2.816, -10.916], [-6.771, 7.131, -10.93], [-5.569, 4.915, -10.846], [-16.059, 6.958, -10.855], [-2.01, 3.559, -8.722], [-3.962, 0.073, -8.722], [-8.084, -0.001, -8.581], [-12.1, 6.87, -8.712], [-10.107, 3.398, -8.614], [-14.083, 3.395, -8.715], [-6.031, 3.562, -8.644], [-16.052, 6.955, -8.463], [-10.114, 1.112, -7.739], [-8.075, 4.611, -7.802], [-3.976, 4.706, -7.792], [-5.988, 1.184, -7.807], [-0.001, 4.58, -7.791], [-2.022, 1.234, -7.789], [-12.111, 4.579, -7.822], [-14.019, 1.136, -7.761], [-6.02, 1.158, -5.325], [-8.027, 4.634, -5.325], [-2.007, 1.158, -5.325], [-4.013, 4.634, -5.325], [-14.047, 1.158, -5.325], [0.0, 4.634, -5.325], [-10.033, 1.158, -5.325], [-12.04, 4.634, -5.325], [-4.013, 2.317, -4.506], [-6.02, 5.793, -4.506], [0.0, 2.317, -4.506], [-2.007, 5.793, -4.506], [-12.04, 2.317, -4.506], [-14.047, 5.793, -4.506], [-8.027, 2.317, -4.506], [-10.033, 5.793, -4.506], [-4.013, 2.317, -2.048], [-6.02, 5.793, -2.048], [0.0, 2.317, -2.048], [-2.007, 5.793, -2.048], [-12.04, 2.317, -2.048], [-14.047, 5.793, -2.048], [-8.027, 2.317, -2.048], [-10.033, 5.793, -2.048], [-2.007, 3.476, -1.229], [-4.013, 6.951, -1.229], [-14.047, 3.476, -1.229], [0.0, 6.951, -1.229], [-10.033, 3.476, -1.229], [-12.04, 6.951, -1.229], [-6.02, 3.476, -1.229], [-8.027, 6.951, -1.229], [-2.007, 3.476, 1.229], [-4.013, 6.951, 1.229], [-14.047, 3.476, 1.229], [0.0, 6.951, 1.229], [-10.033, 3.476, 1.229], [-12.04, 6.951, 1.229], [-6.02, 3.476, 1.229], [-8.027, 6.951, 1.229], [0.0, 4.634, 2.048], [-2.007, 1.158, 2.048], [-12.04, 4.634, 2.048], [-14.047, 1.158, 2.048], [-8.027, 4.634, 2.048], [-10.033, 1.158, 2.048], [-4.013, 4.634, 2.048], [-6.02, 1.158, 2.048], [0.0, 4.634, 4.506], [-2.007, 1.158, 4.506], [-12.04, 4.634, 4.506], [-14.047, 1.158, 4.506], [-8.027, 4.634, 4.506], [-10.033, 1.158, 4.506], [-4.013, 4.634, 4.506], [-6.02, 1.158, 4.506], [-14.047, 5.793, 5.325], [0.0, 2.317, 5.325], [-10.033, 5.793, 5.325], [-12.04, 2.317, 5.325], [-6.02, 5.793, 5.325], [-8.027, 2.317, 5.325], [-2.007, 5.793, 5.325], [-4.013, 2.317, 5.325], [-12.048, 2.285, 7.732], [-14.094, 5.787, 7.77], [-2.008, 5.835, 7.752], [-0.009, 2.308, 7.77], [-4.03, 2.365, 7.782], [-10.008, 5.78, 7.805], [-7.991, 2.271, 7.856], [-6.05, 5.809, 7.853], [-12.059, 6.908, 8.499], [-2.003, 3.52, 8.519], [-10.044, 3.422, 8.516], [-14.037, 3.449, 8.52], [-4.008, 0.043, 8.546], [-0.033, 0.008, 8.661], [-6.012, 3.494, 8.73], [-8.049, 6.914, 8.839], [-12.128, 6.85, 10.902], [-1.958, 3.596, 10.931], [-10.119, 3.384, 10.93], [-14.007, 3.407, 10.936], [-3.926, 0.07, 10.981], [-16.106, 0.013, 11.148], [-5.897, 3.539, 11.262], [-8.108, 6.846, 11.576], [-15.949, 4.567, 11.851], [-14.026, 1.104, 11.85], [-12.053, 4.596, 11.857], [-2.044, 1.398, 11.951], [-10.318, 1.125, 11.966], [-3.81, 4.817, 12.01], [-5.844, 1.152, 12.03], [-8.19, 4.301, 12.056], [-9.574, 6.037, 14.1], [-15.394, 4.082, 14.429], [-1.815, 2.305, 14.591], [-14.021, 0.966, 14.512], [-4.423, 1.412, 14.432], [-10.882, 1.78, 14.566], [-12.171, 4.825, 14.52], [-6.947, 0.232, 14.562], [-3.271, 5.478, 14.611], [-15.716, 1.914, 14.574], [-8.127, 3.344, 14.65], [-12.93, 2.724, 14.639], [-14.227, 5.734, 14.614], [-11.599, 6.818, 14.66], [-1.149, 4.511, 14.703], [-10.253, 3.96, 14.688], [-2.469, 0.396, 14.744], [-5.087, 6.292, 14.753], [-3.601, 3.332, 14.766], [-8.952, 1.074, 14.765], [-6.395, 2.309, 14.801], [-7.72, 5.255, 14.827], [-9.672, 6.009, 16.636], [-13.667, 0.764, 16.657], [-15.062, 3.713, 16.637], [-4.341, 1.339, 16.652], [-11.018, 1.965, 16.704], [-1.676, 2.508, 16.712], [-3.046, 5.413, 16.734], [-7.01, 0.249, 16.71], [-12.384, 4.838, 16.684], [-0.346, 6.591, 16.71], [-8.347, 3.1, 16.757], [-5.713, 4.301, 16.815], [-14.44, 5.75, 16.865], [-1.028, 4.594, 16.923], [-13.051, 2.807, 16.862], [-15.702, 1.644, 16.88], [-3.743, 3.394, 16.929], [-2.304, 0.447, 16.94], [-6.315, 2.308, 16.983], [-5.045, 6.263, 16.989], [-11.64, 6.832, 16.921], [-10.354, 4.022, 16.935], [-7.691, 5.165, 17.013], [-9.009, 1.04, 16.994], [-13.7, 0.798, 18.802], [-12.391, 4.846, 18.814], [-11.046, 1.951, 18.829], [-0.328, 6.591, 18.879], [-15.054, 3.697, 18.805], [-4.334, 1.365, 18.862], [-3.013, 5.421, 18.864], [-1.669, 2.527, 18.828], [-7.024, 0.236, 18.885], [-5.693, 4.28, 18.953], [-9.714, 6.005, 18.865], [-8.382, 3.11, 18.879], [-11.717, 6.879, 20.376], [-10.383, 3.981, 20.387], [-9.043, 1.083, 20.399], [-14.384, 5.718, 20.366], [-13.052, 2.824, 20.369], [-2.339, 0.503, 20.388], [-1.001, 4.558, 20.379], [-15.714, 1.668, 20.365], [-5.016, 6.307, 20.41], [-3.676, 3.396, 20.402], [-7.707, 5.149, 20.407], [-6.356, 2.239, 20.408], [-13.719, 0.797, 22.228], [-12.384, 4.85, 22.234], [-11.046, 1.956, 22.24], [-0.339, 6.588, 22.236], [-15.054, 3.694, 22.23], [-4.35, 1.376, 22.256], [-3.012, 5.43, 22.25], [-1.674, 2.534, 22.241], [-7.029, 0.217, 22.258], [-5.69, 4.272, 22.261], [-9.71, 6.011, 22.244], [-8.368, 3.112, 22.251], [-11.715, 6.879, 22.576], [-10.377, 3.982, 22.583], [-9.038, 1.085, 22.592], [-14.388, 5.722, 22.57], [-13.051, 2.823, 22.572], [-2.344, 0.508, 22.588], [-1.007, 4.562, 22.581], [-15.723, 1.665, 22.57], [-5.021, 6.3, 22.601], [-3.681, 3.403, 22.596], [-7.701, 5.141, 22.598], [-6.359, 2.244, 22.6], [-13.72, 0.797, 24.499], [-12.383, 4.852, 24.499], [-11.045, 1.955, 24.505], [-0.339, 6.591, 24.505], [-15.056, 3.694, 24.5], [-4.352, 1.375, 24.517], [-3.014, 5.43, 24.514], [-1.676, 2.535, 24.509], [-7.029, 0.216, 24.516], [-5.691, 4.272, 24.518], [-9.707, 6.01, 24.507], [-8.368, 3.112, 24.511], [-11.715, 6.878, 24.844], [-10.376, 3.983, 24.847], [-9.038, 1.086, 24.851], [-14.388, 5.721, 24.844], [-13.052, 2.826, 24.843], [-2.345, 0.507, 24.855], [-1.007, 4.563, 24.851], [-15.725, 1.667, 24.847], [-5.02, 6.298, 24.861], [-3.682, 3.402, 24.859], [-7.7, 5.138, 24.856], [-6.359, 2.244, 24.859], [-13.721, 0.804, 26.703], [-12.383, 4.851, 26.703], [-11.049, 1.958, 26.705], [-0.343, 6.6, 26.712], [-15.056, 3.693, 26.706], [-4.348, 1.366, 26.72], [-3.013, 5.432, 26.717], [-1.677, 2.535, 26.714], [-7.028, 0.209, 26.711], [-5.689, 4.269, 26.716], [-9.707, 6.011, 26.706], [-8.37, 3.11, 26.71], [-11.717, 6.887, 28.231], [-10.38, 3.979, 28.226], [-9.04, 1.079, 28.23], [-14.388, 5.735, 28.211], [-13.053, 2.822, 28.246], [-2.346, 0.508, 28.256], [-1.016, 4.565, 28.225], [-15.73, 1.675, 28.248], [-5.015, 6.29, 28.248], [-3.677, 3.402, 28.231], [-7.697, 5.14, 28.23], [-6.358, 2.227, 28.212]]}}], "notes_on_the_results": {"notes": ["at hole barriers under 0.02 eV the Fermi level is inside r²SCAN's own valence band, whose holes may hold the barrier up", "the search could add or remove atoms at the chemical potentials given, as if from a reservoir, and the interface energy includes what that gained; had the two crystals been their only source, with pure elements left over, the same cells would give 2.36 J/m², or less if those elements reacted in turn"]}, "run_times": ["structure search with the learned potential PET-MAD (312 atoms): 1,548 s on 16 vCPUs (AMD EPYC).", "r²SCAN relaxation in our DFT code (312 atoms): 2,009 s on 60 vCPUs (AMD EPYC).", "r²SCAN single point in our DFT code (312 atoms): 1,960 s on 60 vCPUs (Intel Xeon)."]}